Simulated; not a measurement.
{"material": "Sn(100) on InTaO₄(−111) (wolframite structure)", "family": "metal films on oxides and halides", "design": {"metal": "Sn(100)", "substrate": "InTaO4(-111)"}, "interface": "Sn(100) on InTaO₄(−111) (wolframite structure)", "metal_structure": "β-tin", "model": "A clean film on a clean face, at 0 K. It is strained to a common cell with at least six of its atoms to a layer, and never to a smaller one or a multiple of that, even where the two lattices match, so it usually meets the face at many different sites. The work of adhesion is the work to part them, or twice the metal's surface energy if that is less. The contact angle follows from it by the Young–Dupré equation.", "method": "r²SCAN+rVV10 with PAW at 450 eV, in the DFT code. The learned potential PET-MAD searched for the face's reconstruction and the film's placing, and DFT relaxed the lowest that it found, with the ceramic's lower half held and the film's outer layers rigid. There is no dipole correction. Each material's crystal and surface energy, and an insulator's band edges, were calculated once beforehand, and aren't among this design's timed runs.", "check_against_measurements": {"summary": "The work of adhesion was compared with published wetting, mostly read at second hand (Harding 1970, Ogino 1973, Li 1992, Gladkikh 2015, and others). Nearly all is of liquid drops, whose works were divided by 0.78, the median ratio of the liquids' measured tensions to the calculated surface energies. On 46 pairs, changes were 0.73 J/m² off, against 0.84 for predicting none, but changes of substrate alone were no better than predicting none, and Fe, Co and Ni on silica came out about 1 J/m² too low. So the least change is supported only for a change of metal. A single contact angle, fitted to all pairs, does better, at 0.60. Pairs that reacted in the laboratory were left out, though some are allowed here, such as Ti on MgO. The angle was not scored, and the height and the barrier are unchecked. Three pairs that were found later, on Y₂O₃ and BaTiO₃, were missed by 0.4 to 0.6 J/m², and leave those figures nearly as they are. Only 16 of the listed crystals were compared, so the rest are unchecked, as are films of Sb, Bi and compounds.", "properties": {"work of adhesion": {"bar": "missed, with an error in a change of 0.73 J/m² where at most 0.45 was allowed, and 73% of signs right where 80% were needed", "least_change_taken_as_resolved": "0.8 J/m²"}}, "failed": {"a work of adhesion's change between two substrates": "an error in a change of 0.68 J/m², against a bar of 0.45 and 0.60 for predicting no change"}}, "warnings": ["There is no Hubbard U, and no spin unless the metal is a magnet, so electrons that pass to the oxide's cations are poorly described."], "work_of_adhesion_J_per_m2": 0.66, "work_to_part_J_per_m2": 0.66, "work_to_part_before_sides_relax_J_per_m2": 1.15, "work_to_part_by_PET_MAD_J_per_m2": 0.27, "given_back_as_sides_relax_J_per_m2": {"film": 0.11, "ceramic": 0.37}, "contact_angle_degrees": 83, "metal_surface_energy_J_per_m2": 0.59, "ceramic_surface_energy_mean_of_both_faces_J_per_m2": 1.31, "first_layer_above_highest_ceramic_atom_angstrom": 2.14, "first_layer_to_nearest_ceramic_atom": {"Sn–O": {"least_angstrom": 2.21, "mean_angstrom": 2.79, "film_atoms": 10, "film_atoms_near_the_least": 5, "near_means_within_angstrom": 0.35}, "Sn–Ta": {"least_angstrom": 3.47, "mean_angstrom": 3.88, "film_atoms": 10, "film_atoms_near_the_least": 5, "near_means_within_angstrom": 0.35}, "Sn–In": {"least_angstrom": 2.9, "mean_angstrom": 3.78, "film_atoms": 10, "film_atoms_near_the_least": 2, "near_means_within_angstrom": 0.35}}, "in_the_top_angstrom_of_a_cell_of_the_bare_face": "5 O, 1 In and 1 Ta", "area_angstrom2": 94.8, "film_principal_strains": [0.0512, -0.0253], "angle_as_laid_between_film_shortest_in_plane_bond_and_face_shortest_repeat_degrees": 12.3, "k_mesh": [4, 2, 1], "electron_barrier_with_HSE06_edges_eV": 1.75, "ceramic_HSE06_gap_on_its_mesh_eV": 5.46, "barrier_range_over_the_middle_atoms_eV": 1.25, "barrier_definition": "The bulk's HSE06 conduction edge, lined up on the electrostatic potential at the slab's middle atoms, less the slab's r²SCAN+rVV10 Fermi level. The range is the span of those atoms' line-ups. That span is between single sites of a thin, relaxed slab, and isn't the mean's error. In 173 test designs the innermost atoms alone moved the mean by at most about 0.25 eV.", "bulk_HSE06_and_r2SCAN_edges_seconds_on_16_CPUs": 35, "crystals": ["InTaO₄ is indexed in P2/c, with a = 4.831 Å, b = 5.777 Å, c = 5.155 Å, β = 91.3°, as DFT relaxed it. It started from the Crystallography Open Database's entry 4329321, which PET-MAD relaxed first."], "structure_relaxed_by_PET_MAD": {"cell_angstrom": [[6.984, 0.0, 0.0], [-0.463, 13.577, 0.0], [0.0, 0.0, 30.231]], "elements": ["O", "O", "O", "O", "O", "O", "Ta", "Ta", "In", "In", "O", "O", "O", "O", "In", "In", "Ta", "Ta", "O", "O", "O", "O", "O", "O", "O", "O", "O", "O", "O", "O", "Ta", "Ta", "In", "In", "O", "O", "O", "O", "In", "In", "Ta", "Ta", "O", "O", "O", "O", "O", "O", "O", "O", "O", "O", "O", "O", "Ta", "Ta", "In", "In", "O", "O", "O", "O", "In", "In", "Ta", "Ta", "O", "O", "O", "O", "O", "O", "Sn", "Sn", "Sn", "Sn", "Sn", "Sn", "Sn", "Sn", "Sn", "Sn", "Sn", "Sn", "Sn", "Sn", "Sn", "Sn", "Sn", "Sn", "Sn", "Sn", "Sn", "Sn", "Sn", "Sn", "Sn", "Sn", "Sn", "Sn", "Sn", "Sn", "Sn", "Sn", "Sn", "Sn", "Sn", "Sn", "Sn", "Sn", "Sn", "Sn"], "positions_angstrom": [[2.484, 6.202, 5.5], [5.744, 12.99, 5.5], [5.184, 6.276, 5.596], [1.46, 13.064, 5.596], [4.299, 1.535, 5.775], [0.575, 8.324, 5.775], [3.943, 5.149, 6.405], [0.22, 11.937, 6.405], [2.311, 1.454, 6.328], [5.572, 8.243, 6.328], [0.225, 1.997, 6.345], [3.486, 8.785, 6.345], [2.502, 3.676, 6.33], [5.763, 10.464, 6.33], [0.495, 4.12, 6.86], [3.756, 10.909, 6.86], [5.697, 0.797, 6.675], [1.973, 7.585, 6.675], [5.365, 4.07, 7.223], [1.641, 10.859, 7.223], [0.668, 6.115, 7.552], [3.928, 12.903, 7.552], [3.471, 6.26, 7.814], [-0.253, 13.048, 7.814], [2.533, 1.274, 8.457], [5.794, 8.063, 8.457], [5.326, 1.378, 8.598], [1.603, 8.167, 8.598], [0.694, 3.434, 8.888], [3.955, 10.223, 8.888], [0.236, 6.75, 9.385], [3.497, 13.539, 9.385], [5.59, 3.337, 9.397], [1.867, 10.125, 9.397], [3.507, 3.83, 9.545], [-0.217, 10.619, 9.545], [5.812, 5.528, 9.686], [2.088, 12.317, 9.686], [3.692, 6.01, 9.897], [-0.04, 12.802, 9.887], [2.104, 2.594, 9.84], [5.366, 9.386, 9.834], [1.61, 5.956, 10.446], [4.861, 12.737, 10.449], [0.692, 1.2, 10.615], [3.97, 7.976, 10.649], [3.48, 1.312, 10.795], [-0.238, 8.102, 10.788], [5.844, 3.189, 11.483], [2.141, 9.971, 11.459], [1.626, 3.269, 11.683], [4.911, 10.033, 11.686], [3.969, 5.321, 12.05], [0.249, 12.099, 11.977], [0.312, 1.811, 12.448], [3.558, 8.65, 12.459], [1.852, 5.211, 12.616], [5.122, 11.976, 12.642], [-0.288, 5.752, 12.824], [2.973, 12.517, 12.871], [5.789, 0.692, 12.813], [2.07, 7.507, 12.781], [3.698, 1.118, 12.881], [-0.034, 7.935, 12.861], [5.363, 4.34, 12.868], [1.616, 11.13, 12.831], [1.676, 1.072, 13.442], [4.909, 7.876, 13.534], [4.045, 3.117, 13.692], [0.398, 9.868, 13.704], [6.843, 3.166, 13.82], [3.103, 10.014, 13.794], [3.363, 3.479, 15.752], [4.734, 0.777, 16.213], [1.822, 6.114, 15.618], [7.292, 9.195, 16.023], [5.696, 11.819, 15.513], [5.962, 5.125, 16.198], [7.353, 2.404, 15.867], [4.56, 7.7, 15.799], [3.1, 10.354, 16.027], [1.456, 13.103, 16.101], [6.721, 3.55, 18.874], [1.222, 0.822, 18.845], [5.208, 6.286, 18.842], [3.756, 8.966, 18.875], [2.237, 11.697, 18.88], [3.77, 2.586, 18.9], [4.832, 13.366, 18.923], [2.292, 5.301, 18.591], [7.802, 7.938, 18.97], [6.287, 10.706, 18.837], [3.285, 3.44, 21.797], [4.774, 0.724, 21.797], [1.795, 6.155, 21.797], [7.29, 8.87, 21.797], [5.801, 11.586, 21.797], [5.66, 5.476, 21.797], [7.149, 2.761, 21.797], [4.17, 8.192, 21.797], [2.681, 10.907, 21.797], [1.191, 13.622, 21.797], [6.777, 3.44, 24.731], [1.282, 0.724, 24.731], [5.288, 6.155, 24.731], [3.798, 8.87, 24.731], [2.308, 11.586, 24.731], [3.657, 2.761, 24.731], [4.684, 13.622, 24.731], [2.168, 5.476, 24.731], [7.663, 8.192, 24.731], [6.173, 10.907, 24.731]]}, "structure_relaxed_by_DFT": {"cell_angstrom": [[6.984, 0.0, 0.0], [-0.463, 13.577, 0.0], [0.0, 0.0, 30.231]], "elements": ["O", "O", "O", "O", "O", "O", "Ta", "Ta", "In", "In", "O", "O", "O", "O", "In", "In", "Ta", "Ta", "O", "O", "O", "O", "O", "O", "O", "O", "O", "O", "O", "O", "Ta", "Ta", "In", "In", "O", "O", "O", "O", "In", "In", "Ta", "Ta", "O", "O", "O", "O", "O", "O", "O", "O", "O", "O", "O", "O", "Ta", "Ta", "In", "In", "O", "O", "O", "O", "In", "In", "Ta", "Ta", "O", "O", "O", "O", "O", "O", "Sn", "Sn", "Sn", "Sn", "Sn", "Sn", "Sn", "Sn", "Sn", "Sn", "Sn", "Sn", "Sn", "Sn", "Sn", "Sn", "Sn", "Sn", "Sn", "Sn", "Sn", "Sn", "Sn", "Sn", "Sn", "Sn", "Sn", "Sn", "Sn", "Sn", "Sn", "Sn", "Sn", "Sn", "Sn", "Sn", "Sn", "Sn", "Sn", "Sn"], "positions_angstrom": [[2.484, 6.202, 5.5], [5.744, 12.99, 5.5], [5.184, 6.276, 5.596], [1.46, 13.064, 5.596], [4.299, 1.535, 5.775], [0.575, 8.324, 5.775], [3.943, 5.149, 6.405], [0.22, 11.937, 6.405], [2.311, 1.454, 6.328], [5.572, 8.243, 6.328], [0.225, 1.997, 6.345], [3.486, 8.785, 6.345], [2.502, 3.676, 6.33], [5.763, 10.464, 6.33], [0.495, 4.12, 6.86], [3.756, 10.909, 6.86], [5.697, 0.797, 6.675], [1.973, 7.585, 6.675], [5.365, 4.07, 7.223], [1.641, 10.859, 7.223], [0.668, 6.115, 7.552], [3.928, 12.903, 7.552], [3.471, 6.26, 7.814], [-0.253, 13.048, 7.814], [2.533, 1.274, 8.457], [5.794, 8.063, 8.457], [5.326, 1.378, 8.598], [1.603, 8.167, 8.598], [0.694, 3.434, 8.888], [3.955, 10.223, 8.888], [0.236, 6.75, 9.385], [3.497, 13.539, 9.385], [5.59, 3.337, 9.397], [1.867, 10.125, 9.397], [3.507, 3.83, 9.545], [-0.217, 10.619, 9.545], [5.812, 5.528, 9.686], [2.088, 12.317, 9.686], [3.686, 6.002, 9.931], [-0.043, 12.796, 9.916], [2.097, 2.598, 9.862], [5.359, 9.387, 9.85], [1.595, 5.947, 10.434], [4.851, 12.733, 10.436], [0.688, 1.202, 10.605], [3.976, 7.974, 10.63], [3.482, 1.308, 10.788], [-0.23, 8.102, 10.776], [5.826, 3.162, 11.467], [2.145, 9.948, 11.433], [1.626, 3.261, 11.676], [4.914, 10.027, 11.673], [3.964, 5.31, 12.036], [0.247, 12.1, 11.973], [0.304, 1.793, 12.458], [3.567, 8.629, 12.465], [1.855, 5.183, 12.681], [5.125, 11.954, 12.684], [-0.307, 5.739, 12.823], [2.973, 12.508, 12.875], [5.787, 0.672, 12.812], [2.074, 7.493, 12.769], [3.694, 1.096, 12.892], [-0.027, 7.914, 12.858], [5.36, 4.322, 12.851], [1.619, 11.105, 12.802], [1.669, 1.055, 13.446], [4.927, 7.87, 13.523], [4.029, 3.112, 13.69], [0.409, 9.858, 13.659], [6.837, 3.158, 13.792], [3.101, 9.992, 13.764], [3.368, 3.448, 15.77], [4.789, 0.738, 16.168], [1.838, 6.11, 15.606], [7.295, 9.138, 16.075], [5.686, 11.727, 15.523], [5.953, 5.118, 16.171], [7.378, 2.374, 15.931], [4.534, 7.709, 15.86], [3.065, 10.358, 16.085], [1.449, 13.087, 16.089], [6.739, 3.592, 18.846], [1.244, 0.902, 18.815], [5.214, 6.338, 18.822], [3.744, 9.041, 18.885], [2.233, 11.776, 18.888], [3.799, 2.604, 18.884], [4.857, 13.398, 18.897], [2.303, 5.294, 18.558], [7.835, 7.954, 18.933], [6.322, 10.705, 18.819], [3.296, 3.432, 21.8], [4.785, 0.716, 21.8], [1.806, 6.147, 21.8], [7.301, 8.863, 21.8], [5.812, 11.578, 21.8], [5.671, 5.468, 21.8], [7.16, 2.753, 21.8], [4.181, 8.184, 21.8], [2.692, 10.899, 21.8], [1.202, 13.615, 21.8], [6.788, 3.432, 24.733], [1.293, 0.716, 24.733], [5.298, 6.147, 24.733], [3.809, 8.863, 24.733], [2.319, 11.578, 24.733], [3.668, 2.753, 24.733], [4.694, 13.615, 24.733], [2.178, 5.468, 24.733], [7.673, 8.184, 24.733], [6.184, 10.899, 24.733]]}, "run_times": ["search of a film's placings with PET-MAD (112 atoms): 72 s on 16 vCPUs (Intel Xeon).", "r²SCAN+rVV10 relaxation of a slab, 5 runs (40 to 112 atoms): 40 to 436 s each on 16 vCPUs (AMD EPYC, Intel Xeon).", "r²SCAN+rVV10 levels of a slab (112 atoms): 96 s on 16 vCPUs (AMD EPYC)."]}